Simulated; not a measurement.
{"formula": "Na2AsH", "space_group": "I4mm", "property": "spin–orbit splittings at the band edges", "method": {"name": "r²SCAN with spin–orbit coupling", "program": "dft", "known_error": "In our tests on 11 semiconductors with no atom heavier than tellurium, r²SCAN's split-off energies were typically 5% under the measured ones (in Carrier and Wei, arXiv:cond-mat/0403409), while its gaps are usually too narrow, and its spin splittings have had only one test against measurement (Sakano et al., arXiv:1205.3005)."}, "notes": ["The bands, and so the gap, were made self-consistent with spin–orbit coupling, with no atom moved.", "The remaining notes are on the crystal's structure and ground state.", "The gap in r²SCAN is typically 20 to 30% too narrow, by our tests."], "structure": {"cell": {"a": 5.13, "c": 6.574}, "sites": [["Na", "4b", 0, 0.5, 0], ["As", "2a", 0, 0, 0.2426], ["H", "2a", 0, 0, 0.4764]], "relaxed_in": "r²SCAN", "starting_structure": "a calculated one from the Alexandria database"}, "values": {"r²SCAN_gap_without_the_coupling_eV": 1.49, "r²SCAN_gap_with_the_coupling_eV": 1.41, "valence_top_at": "Γ", "conduction_bottom_at": "Γ", "valence_spin_splitting_meV": 0, "valence_spin_splitting_coefficient_α_eV_Å": "under 0.05", "conduction_spin_splitting_meV": 0, "conduction_spin_splitting_coefficient_α_eV_Å": 0.14}, "ground_state": {"method": "r²SCAN", "program": "dft", "energy_above_hull_meV_per_atom": 0, "magnetic_order": "none"}, "notes_on_the_results": {"notes": ["Without the coupling, neither edge is a threefold level that lies clear of the other bands, so no split-off energy is given.", "Spins at the valence edge: the band's two branches lie within 1 meV of each other. Near Γ they have no splitting that is linear in k, or one with a coefficient under 0.05 eV Å.", "Spins at the conduction edge: the band's two branches lie within 1 meV of each other. Near Γ they part by 2αk, with a linear coefficient α of 0.14 eV Å across [0 0 1] and next to nothing along it. The spins circle round the point at right angles to k, in Rashba's pattern. Their component along any one axis makes up at most 50% of their squared length, with each direction of k weighted by its splitting squared. Rashba's pattern makes up 100% of the spins' squared length, with the same weights."]}, "run_times": {"this_property": ["r²SCAN+SOC single point with band energies (4 atoms, 5×5×5 k-mesh, with a search for the band edges over many further k-points): 3 s on 16 vCPUs (AMD EPYC)."]}}